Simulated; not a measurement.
{"formula": "Sc6SbP2Se3", "space_group": "C2/m", "property": "orbital make-up of the electronic states", "method": {"name": "r²SCAN, with Löwdin's projections of the states", "program": "our DFT code", "known_error": "In our tests on 61 crystals, our DFT code and VASP agreed within 0.05 eV on a centre and 1 point on a share nine times in ten, but another choice of orbitals often changes a share by 10 to 60% of itself, and typically moves a centre by 0.1 eV, or by 0.3 for an early metal's d and 0.7 for a metal's p."}, "notes": ["Our DFT code projects the states on free atoms' orbitals, made orthogonal by Löwdin's method, and our own script averages over energy, so counts and shares are approximate.", "A shell's centre is the mean energy of the middle 80% of its filled states, over all its element's atoms, and its marks are the means around their 10% and 90% points. Its count includes its share of the bonds, so a formally empty shell has one too.", "Energies are from the Fermi level, and states are counted down to −17 eV. A shell may have gaps between its marks, so its centre is a mean and needn't be a level. Weight in a distant band can pull a mark far out, and the centre too.", "Densities of states are of both spins, and are converged to about 5%, except beside narrow peaks and in dips. Those at the Fermi level are averaged over about 0.1 eV, so beside a steep edge they take in its tail.", "The rest of the states lies in shells that aren't named, such as most elements' outer s, or in no orbital, as between the atoms. Most metals' empty p shells aren't projected on, so their neighbours' counts and shares take in part of that weight.", "The d shell of Sc is wide enough to take in part of the neighbours' states, so its weight in the filled states and at the Fermi level can be too high.", "These states are calculated without spin–orbit coupling, which would split Sb 5p and Se 4p."], "structure": {"cell": {"a": 16.967, "b": 3.856, "c": 7.832, "beta": 103.49}, "sites": [["Sc", "4i", 0.1732, 0, 0.1129], ["Sc", "4i", 0.1744, 0, 0.5722], ["Sc", "4i", 0.4899, 0, 0.7339], ["Sb", "2a", 0, 0, 0], ["P", "4i", 0.3318, 0, 0.6619], ["Se", "2c", 0, 0, 0.5], ["Se", "4i", 0.3363, 0, 0.1657]], "relaxed_in": "r²SCAN", "starting_structure": "a calculated one from the Alexandria database"}, "values": {"filled_shells": {"Sc 3d": {"electrons_per_atom": 1.9, "centre_eV": -3.13, "lower_mark_eV": null, "upper_mark_eV": -0.3}, "Sb 5s": {"electrons_per_atom": 1.5, "centre_eV": -10.03, "lower_mark_eV": -10.5, "upper_mark_eV": -8.5}, "Sb 5p": {"electrons_per_atom": 4.0, "centre_eV": -3.0, "lower_mark_eV": -5.3, "upper_mark_eV": -1.7}, "P 3p": {"electrons_per_atom": 4.1, "centre_eV": -3.6, "lower_mark_eV": -5.2, "upper_mark_eV": -2.6}, "Se 4p": {"electrons_per_atom": 4.8, "centre_eV": -4.66, "lower_mark_eV": -5.9, "upper_mark_eV": -3.2}}, "states_at_the_fermi_level_per_eV_per_atom": 0.37, "mean_states_per_eV_per_atom_in_ranges_from_the_fermi_level": {"−1.5 to 0 eV": 0.19, "−0.3 to 0 eV": 0.38, "0 to 0.3 eV": 0.37, "0 to 1.5 eV": 0.82}, "shares_at_the_fermi_level_percent": {"Sc 3d": 86, "Se 4p": 4, "Sb 5p": 2, "P 3p": 2, "the rest": 6}, "states_at_the_fermi_level_per_eV_per_atom_of_its_element": {"Sc 3d": 0.64, "Sb 5s": 0.005, "Sb 5p": 0.1, "P 3p": 0.036, "Se 4p": 0.059}}, "ground_state": {"method": "r²SCAN", "program": "our DFT code", "energy_above_hull_meV_per_atom": 39, "magnetic_order": "none"}, "notes_on_the_results": {"notes": ["Part of Sc 3d lies far down, among the s bands, which pull its lower mark down to −7.9 eV, so that isn't given as a value.", "Within 1.5 eV of the Fermi level the density of states, per eV and atom and averaged over about 0.1 eV, is highest (1.60) at the upper end of that range. Within 1.5 eV of the Fermi level it is lowest (0.070) at −1.15 eV."]}, "run_times": {"this_property": ["Our DFT code, r²SCAN single point with density of states (12 atoms, 500 k-points, 2,916-point k-mesh for the density of states): 98 s on 16 vCPUs (AMD EPYC)."]}}